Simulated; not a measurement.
{"formula": "Tm2Pt", "space_group": "Pnma", "property": "relaxed structure and formation energy", "method": {"name": "r²SCAN", "program": "our DFT code", "known_error": "On compounds of trivalent lanthanides with 4f in the core in our tests, it missed measured volumes by 1.5% and five formation enthalpies by 0.1 eV per atom on average. Its competing phases and elements may have used one too. Put on one zero, their energies agreed within 0.13 meV per atom in nine of ten, but about one magnetic run in fifty ended in another state."}, "notes": ["A learned potential took the relaxation's first steps, and DFT finished it. No distortion of lower symmetry was looked for, except any that an order of spins or orbitals brings, so the crystal may be unstable against one.", "The values with spin–orbit coupling rest on a further run, with no atom moved. All the others leave it out. The coupling's change in the states at the Fermi level is from a coarse mesh of k-points, which in our tests left it up to 0.06 per eV per atom off.", "The hull is built from a list of measured and predicted phases of these elements, in the same method. Most of those were relaxed by a learned potential and then loosely by DFT, which in a few left the potential's cell as it was.", "The states at the Fermi level are averaged over about 0.1 eV.", "A label such as Tm1 counts that element's sites, in the structure's order.", "Our list of phases has no other structure of this formula, so none was compared.", "Tm is calculated as trivalent, with its 4f electrons held in the core, so their moment and levels are left out. Its PAW file is pslibrary's, regenerated with an added f projector that was set by agreement with VASP.", "Its values with spin–orbit coupling are our DFT code's without it, plus the changes that VASP finds in r²SCAN, since our DFT code can't add it with our PAW files that hold 4f electrons in the core."], "structure": {"cell": {"a": 6.999, "b": 4.696, "c": 8.61}, "sites": [["Tm", "4c", 0.0095, 0.25, 0.1671], ["Tm", "4c", 0.1437, 0.25, 0.5804], ["Pt", "4c", 0.2411, 0.25, 0.9067]], "relaxed_in": "r²SCAN", "before_relaxation": {"source": "a calculated one from the Materials Project", "space_group": "Pnma", "cell": {"a": 7.011, "b": 4.686, "c": 8.627}, "sites": [["Tm", "4c", 0.0101, 0.25, 0.1671], ["Tm", "4c", 0.1435, 0.25, 0.5797], ["Pt", "4c", 0.2406, 0.25, 0.906]]}}, "values": {"formation_energy_eV_per_atom": -1.089, "energy_above_hull_meV_per_atom": 0, "band_gap_eV": 0.0, "states_at_fermi_level_per_eV_per_atom": 0.81, "unenhanced_sommerfeld_coefficient_mJ_per_K2_per_mol_of_atoms": 1.92, "density_g_per_cm3": 12.51, "volume_Å3_per_atom": 23.58, "magnetic_order_without_4f_moments": "none", "formation_energy_with_spin_orbit_eV_per_atom": -1.08, "band_gap_with_spin_orbit_eV": 0.0, "states_at_fermi_level_with_spin_orbit_per_eV_per_atom": 0.84, "dimensions_of_bonding": 3, "is_polar": false, "nearest_neighbours_Å": {"Tm–Pt": 2.77}, "neighbours": {"Tm1": "5 Pt (1 at 2.77, 2 at 3.00 and 2 at 3.58 Å) and 10 Tm at 3.33 to 3.78 Å", "Tm2": "4 Pt (1 at 2.82, 1 at 2.89 and 2 at 2.90 Å) and 8 Tm at 3.33 to 3.68 Å", "Pt": "9 Tm (7 at 2.77 to 3.00 and 2 at 3.58 Å)"}, "lowest_mixture_of_other_formulas": [{"formula": "Tm5Pt3", "space_group": "P4/ncc", "share_of_atoms": 0.533, "formation_energy_eV_per_atom": -1.178, "structure_is_from": "Alexandria"}, {"formula": "Tm5Pt2", "space_group": "C2/c", "share_of_atoms": 0.467, "formation_energy_eV_per_atom": -0.921, "structure_is_from": "Alexandria"}], "energy_above_that_mixture_meV_per_atom": -31}, "notes_on_the_results": {"notes": ["The formation energy is relative to hcp Tm (with weak ferromagnetic 5d moments in r²SCAN; another order or stacking of that metal may lie slightly lower) and fcc Pt.", "The relaxed crystal is itself among the listed phases, one from the Materials Project, and the Materials Project or the COD lists a sample in its space group.", "Formation energies here have false steps from one lanthanide to the next. The energy above the hull mostly cancels these steps. These calculations overstate the lanthanides' contraction. In our r²SCAN tests against measured cells, insulators' volumes were typically 2% too large with Pr or Nd and 1 to 2% too small with Dy to Tm, against 0.5% too large with Y, La or Lu.", "No lower state came from starting with parallel or opposed spins.", "In r²SCAN the crystal came out without moments, but a metal with much Tm can have a lower state with weak 5d moments, as the element has. Its formation energy, and any height above the hull, would then be slightly too high."]}, "run_times": {"relaxation_and_ground_state": ["The learned potential PET-OMat, first guess at the structure, which DFT may not use (12 atoms): 8 s on 4 vCPUs (Intel Xeon).", "Our DFT code, r²SCAN single point, 15 runs (12 atoms): from 14 s (120 k-points, light settings) to 51 s (120 k-points, spin-polarised, light settings) on 4 vCPUs (AMD EPYC), summing to 8.6 min.", "Our DFT code, r²SCAN single point, 4 runs (12 atoms): from 10 s (120 k-points, spin-polarised, light settings) to 13 s (320 k-points) on 16 vCPUs (AMD EPYC), summing to 46 s.", "Our DFT code, r²SCAN relaxation (12 atoms, 144 k-points, 5 steps): 13 s on 16 vCPUs (AMD EPYC).", "Our DFT code, r²SCAN single point with band energies (12 atoms, 144 k-points, bands at 170 k-points): 15 s on 16 vCPUs (AMD EPYC)."]}}